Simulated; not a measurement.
{"material": "amorphous SiO₂/largely crystalline HfO₂ with an oxide layer of 50% Ba and 50% Sc", "family": "dipole layers between amorphous silica and largely crystalline hafnia", "design": {"dopant": "Sc", "codopant": "Ba", "share": 50}, "added_cations_1e14_per_cm2": {"Ba": 3.63, "Sc": 3.63}, "method": "Learned potentials made this structure. NEP89 quenched the two films, and PET-MAD relaxed them, and then, with every mass set to 25 u, melted the middle of the stack at 5000 K, held it at 3200 K for 4.5 ps, cooled it to 1400 K in 9 ps and then to 100 K, and relaxed it. r²SCAN at 500 eV (PAW, Γ point, dipole correction) then relaxed it for up to 12 steps, towards 0.12 eV/Å. Atoms tagged 0 stayed where the potentials put them, and those tagged 2 moved as one body. The undoped stacks' and crystalline oxides' values were calculated beforehand in the DFT code, with the same PAW files. A threshold shift is the vacuum step of a blank, which is the same stack with a layer of HfO₂, less this stack's.", "check_against_measurements": "This method missed its check: for six elements, differences between mean shifts were 0.32 V off, where 0.25 was allowed and predicting no change gives 0.44. That supports a large change's direction, and not its size. The other quantities are unchecked. No measured shift was compared for Ba. Measured with Sc alone, in other stacks: −0.05 V for a whole film of its oxide, with fixed charge taken out (Adachi et al., ECS Transactions 11(4), 157, 2007).", "limits": "There is no silicon channel, gate metal or fixed charge, and the layer was put at the interface by hand. The potentials have no explicit long-range electrostatics. PET-MAD's energies favour large dipoles more than r²SCAN's do, so it probably exaggerates differences between layers. The slab's free faces can set its gap. The melt's height is fixed by an assumed volume for each oxide, which the added thickness mostly repeats.", "note": "This is one small glass. Its step scatters from glass to glass by 0.6 to 1.2 V, depending on the layer, so only the mean of many is a prediction. A state's shares are as the DFT code divides it among the atoms, and another division would give other shares.", "zero_of_the_shifts": "The blank only adds HfO₂ to HfO₂, which should shift nothing, yet its vacuum step lies 0.26 ± 0.05 V from that of the stack with no layer, for an unknown cause. So the zero of these shifts is unsure by about that much, and those from the blank were mostly more negative than the measured ones.", "threshold_shift_of_all_cells_V": {"mean": -0.88, "standard_error": 0.081, "cells": 128, "mean_from_the_stack_with_no_layer": -0.615}, "r2SCAN": {"vacuum_step_hafnia_less_silica_eV": -1.858, "slab_gap_eV": 3.321, "highest_filled_state_shares": {"Si": 0.04, "O": 0.94, "Hf": 0.0, "Ba": 0.02, "Sc": 0.0}, "lowest_empty_state_shares": {"Si": 0.0, "O": 0.39, "Hf": 0.61, "Ba": 0.0, "Sc": 0.0}, "threshold_shift_V": 1.006, "largest_force_left_eV_per_angstrom": 1.273, "dopants": {"Ba": {"effective_coordination_number": 5.26, "oxygen_bond_angstrom": 2.717, "share_of_its_oxygens_on_Si": 0.53, "share_of_its_oxygens_on_Hf": 0.42}, "Sc": {"effective_coordination_number": 5.15, "oxygen_bond_angstrom": 2.101, "share_of_its_oxygens_on_Si": 0.3, "share_of_its_oxygens_on_Hf": 0.75}}, "Si_O_Si_bridges": 43, "oxygens_on_one_Si": 11, "O_O_bonds": 0}, "structure_from_the_learned_potentials": {"cell_angstrom": [10.5, 10.5, 29.0], "elements": "Si O Si O O O O O O Si O O O O Si Si O Si O Si O O O O Si O Si Si O O Si O O Si Si Si O O O Si O Si O O O Si Si Si Si O O O O O O O O O O O Si Si O O Si O O Si O O O O O O O Hf Hf O O Hf O O O Hf O O Hf O Hf O O Hf O Hf O O Hf Hf O O Hf O O Hf O O O O Hf Hf Hf O O O O O Hf O Hf O O O O O O O O Hf Hf O O O Hf Hf Hf O O O O O O Hf Hf O Ba Ba O O O Ba Sc O Sc O Sc O O O Sc O Ba O", "tags": "000101000011010100011110011110011111011001010010000110010001110111100011112121111121212121212111112212112121222211122122222112111221221212221222111111111111111111", "positions_angstrom": [[9.522, 5.212, 6.328], [1.116, 10.161, 7.539], [8.882, 2.516, 6.321], [2.019, 2.222, 11.659], [2.77, 6.05, 5.496], [8.547, 2.92, 12.324], [8.828, 3.955, 5.544], [6.67, 3.954, 8.894], [2.35, 8.626, 5.614], [1.227, 9.735, 5.949], [8.65, 8.131, 12.572], [0.326, 4.207, 12.04], [7.623, 1.512, 6.054], [4.563, 8.179, 10.078], [9.323, 7.994, 6.268], [3.383, 4.448, 9.074], [2.025, 3.406, 5.233], [4.542, 7.228, 8.779], [2.175, 1.933, 7.284], [5.399, 0.245, 12.584], [8.476, 0.999, 10.489], [0.139, 1.256, 9.047], [4.377, 0.979, 11.564], [5.944, 7.46, 7.96], [6.15, 8.318, 6.58], [6.428, 6.848, 11.614], [8.089, 7.028, 11.593], [9.928, 7.816, 9.417], [2.652, 0.603, 9.657], [8.635, 5.38, 7.696], [1.447, 2.0, 5.827], [4.059, 7.344, 12.584], [6.361, 2.458, 10.805], [10.292, 7.402, 16.814], [9.266, 4.234, 11.637], [2.767, 0.837, 11.276], [1.71, 0.561, 5.106], [4.249, 3.107, 9.382], [5.839, 9.292, 12.038], [3.375, 7.465, 6.064], [9.518, 6.581, 5.486], [7.628, 1.81, 11.563], [7.717, 8.217, 6.16], [4.327, 5.731, 9.38], [3.365, 7.484, 7.689], [2.111, 4.739, 6.21], [1.882, 3.844, 11.62], [8.258, 4.146, 8.671], [6.875, 0.624, 7.22], [3.033, 4.495, 7.505], [9.944, 7.774, 7.774], [4.898, 8.846, 19.916], [2.223, 10.183, 12.263], [5.924, 9.937, 6.673], [8.842, 2.826, 7.919], [9.81, 9.409, 9.772], [4.935, 7.755, 5.609], [0.576, 4.932, 6.708], [10.242, 9.147, 5.58], [0.684, 7.183, 10.119], [9.28, 0.314, 9.244], [5.788, 2.688, 9.311], [5.98, 1.523, 8.213], [8.532, 7.151, 10.034], [5.149, 7.891, 11.578], [9.054, 4.168, 10.055], [8.548, 5.547, 12.216], [1.67, 0.915, 8.436], [10.326, 1.927, 5.95], [8.086, 10.448, 8.066], [2.114, 4.337, 10.065], [2.808, 4.594, 12.659], [4.991, 0.941, 16.674], [8.403, 6.266, 20.22], [1.423, 4.57, 23.89], [10.093, 7.554, 19.769], [8.428, 6.015, 22.359], [6.792, 1.022, 18.388], [8.458, 3.55, 19.907], [8.289, 4.823, 18.3], [2.942, 1.045, 18.222], [1.358, 6.245, 20.04], [6.671, 2.18, 21.884], [10.203, 2.411, 19.701], [1.417, 2.127, 23.827], [4.583, 6.284, 15.939], [3.172, 3.422, 23.466], [1.43, 8.783, 19.983], [6.673, 3.429, 23.47], [3.648, 3.752, 18.569], [4.926, 9.821, 23.886], [3.075, 2.294, 19.809], [10.17, 7.422, 21.868], [3.264, 7.56, 19.77], [8.484, 8.789, 19.671], [1.453, 3.496, 19.892], [1.426, 10.157, 18.572], [4.987, 10.266, 18.364], [6.676, 10.149, 22.073], [8.429, 9.827, 23.884], [6.864, 2.295, 19.9], [3.176, 4.893, 22.074], [4.944, 6.342, 20.257], [6.644, 7.603, 19.638], [10.173, 10.148, 22.062], [10.223, 3.929, 18.188], [3.171, 2.172, 21.878], [8.032, 3.796, 16.568], [4.926, 0.764, 22.364], [10.176, 8.676, 23.452], [1.424, 0.761, 22.351], [10.165, 2.176, 21.872], [1.405, 0.976, 20.232], [2.113, 1.246, 15.334], [2.361, 8.57, 14.97], [8.424, 2.134, 23.836], [4.926, 6.012, 22.363], [6.339, 3.571, 18.432], [3.178, 8.675, 23.456], [6.686, 7.428, 21.877], [3.18, 7.421, 21.874], [3.178, 10.145, 22.066], [4.92, 4.573, 23.894], [3.311, 6.235, 18.192], [5.07, 3.543, 16.07], [1.426, 7.379, 23.822], [4.921, 1.232, 20.116], [1.662, 4.814, 18.257], [6.66, 2.22, 16.679], [8.436, 7.384, 23.834], [6.675, 4.9, 22.08], [8.084, 0.871, 16.2], [8.424, 0.768, 22.358], [1.425, 6.007, 22.355], [4.969, 5.082, 17.511], [4.919, 2.13, 23.84], [8.493, 1.031, 20.203], [4.931, 7.38, 23.832], [8.425, 4.578, 23.891], [10.175, 4.894, 22.07], [6.632, 6.156, 18.138], [6.681, 8.677, 23.462], [10.172, 3.424, 23.462], [1.427, 9.821, 23.877], [10.289, 2.559, 15.72], [5.005, 5.138, 13.534], [6.885, 0.966, 12.748], [10.285, 0.949, 18.219], [1.191, 6.543, 16.772], [1.402, 7.38, 12.414], [3.345, 2.271, 16.454], [4.779, 0.099, 14.044], [3.027, 7.46, 16.388], [9.452, 7.748, 15.554], [8.409, 10.282, 18.25], [3.191, 8.961, 17.958], [9.518, 6.514, 17.996], [6.55, 9.034, 17.98], [2.811, 10.282, 14.218], [0.015, 8.768, 17.801], [7.594, 9.111, 14.56], [1.958, 3.746, 16.63]]}, "structure_after_r2SCAN": {"cell_angstrom": [10.5, 10.5, 29.0], "elements": "Si O Si O O O O O O Si O O O O Si Si O Si O Si O O O O Si O Si Si O O Si O O Si Si Si O O O Si O Si O O O Si Si Si Si O O O O O O O O O O O Si Si O O Si O O Si O O O O O O O Hf Hf O O Hf O O O Hf O O Hf O Hf O O Hf O Hf O O Hf Hf O O Hf O O Hf O O O O Hf Hf Hf O O O O O Hf O Hf O O O O O O O O Hf Hf O O O Hf Hf Hf O O O O O O Hf Hf O Ba Ba O O O Ba Sc O Sc O Sc O O O Sc O Ba O", "tags": "000101000011010100011110011110011111011001010010000110010001110111100011112121111121212121212111112212112121222211122122222112111221221212221222111111111111111111", "positions_angstrom": [[9.522, 5.212, 6.328], [1.116, 10.161, 7.539], [8.882, 2.516, 6.321], [1.996, 2.411, 11.72], [2.77, 6.05, 5.496], [8.43, 2.988, 12.282], [8.828, 3.955, 5.544], [6.67, 3.954, 8.894], [2.35, 8.626, 5.614], [1.227, 9.735, 5.949], [8.646, 8.165, 12.392], [0.225, 4.293, 12.037], [7.623, 1.512, 6.054], [4.362, 8.2, 10.035], [9.323, 7.994, 6.268], [3.383, 4.47, 9.061], [2.025, 3.406, 5.233], [4.542, 7.228, 8.779], [2.175, 1.933, 7.284], [5.512, 0.149, 12.652], [8.475, 1.019, 10.501], [0.145, 1.238, 9.066], [4.164, 0.984, 12.14], [5.944, 7.46, 7.96], [6.15, 8.318, 6.58], [6.323, 7.009, 11.471], [7.987, 7.083, 11.46], [9.883, 7.798, 9.404], [2.671, 0.747, 9.717], [8.635, 5.38, 7.696], [1.447, 2.0, 5.827], [4.065, 7.689, 12.632], [6.257, 2.342, 10.799], [11.689, 8.084, 15.998], [9.163, 4.299, 11.618], [2.648, 0.982, 11.34], [1.71, 0.561, 5.106], [4.238, 3.131, 9.399], [5.833, 9.534, 11.556], [3.375, 7.465, 6.064], [9.518, 6.581, 5.486], [7.584, 1.808, 11.555], [7.717, 8.217, 6.16], [4.366, 5.722, 9.377], [3.365, 7.484, 7.689], [2.111, 4.739, 6.21], [1.803, 4.035, 11.594], [8.258, 4.146, 8.671], [6.875, 0.624, 7.22], [3.033, 4.495, 7.505], [9.944, 7.774, 7.774], [6.173, 9.46, 19.17], [1.938, 10.365, 12.24], [5.924, 9.937, 6.673], [8.842, 2.826, 7.919], [9.793, 9.397, 9.779], [4.935, 7.755, 5.609], [0.576, 4.932, 6.708], [10.242, 9.147, 5.58], [0.572, 7.124, 10.174], [9.269, 0.305, 9.251], [5.772, 2.687, 9.292], [5.98, 1.523, 8.213], [8.438, 7.16, 9.91], [5.086, 8.087, 11.487], [9.083, 4.163, 10.031], [8.333, 5.579, 12.1], [1.67, 0.915, 8.436], [10.326, 1.927, 5.95], [8.086, 10.448, 8.066], [2.109, 4.435, 10.049], [2.636, 4.757, 12.735], [6.292, 1.473, 15.852], [9.662, 6.87, 19.445], [2.696, 5.188, 23.121], [11.343, 8.184, 18.974], [9.701, 6.633, 21.591], [8.034, 1.62, 17.643], [9.748, 4.174, 19.085], [9.61, 5.464, 17.482], [4.326, 1.582, 17.551], [2.66, 6.867, 19.283], [7.944, 2.798, 21.115], [11.482, 3.033, 18.932], [2.689, 2.745, 23.058], [5.808, 6.861, 15.153], [4.444, 4.04, 22.697], [2.697, 9.418, 19.127], [7.946, 4.047, 22.701], [4.948, 4.318, 17.835], [6.199, 10.439, 23.118], [4.348, 2.89, 19.094], [11.442, 8.04, 21.1], [4.525, 8.173, 18.991], [9.714, 9.405, 18.955], [2.733, 4.102, 19.14], [2.687, 10.778, 17.696], [6.259, 10.867, 17.65], [7.949, 10.767, 21.304], [9.702, 10.445, 23.115], [8.142, 2.926, 19.126], [4.449, 5.511, 21.306], [6.211, 6.936, 19.479], [7.93, 8.194, 18.872], [11.445, 10.766, 21.294], [11.544, 4.54, 17.389], [4.444, 2.79, 21.11], [9.316, 4.35, 15.802], [6.199, 1.382, 21.595], [11.449, 9.294, 22.684], [2.696, 1.379, 21.583], [11.437, 2.794, 21.104], [2.689, 1.583, 19.443], [3.071, 1.586, 15.174], [2.469, 9.091, 15.05], [9.697, 2.752, 23.067], [6.199, 6.63, 21.594], [7.615, 4.182, 17.635], [4.45, 9.293, 22.688], [7.959, 8.046, 21.109], [4.452, 8.039, 21.105], [4.451, 10.763, 21.297], [6.193, 5.191, 23.126], [4.622, 6.851, 17.392], [6.268, 4.075, 15.329], [2.698, 7.997, 23.053], [6.21, 1.858, 19.391], [2.965, 5.41, 17.494], [7.952, 2.773, 15.895], [9.708, 8.002, 23.066], [7.948, 5.518, 21.312], [9.322, 1.364, 15.518], [9.696, 1.386, 21.589], [2.698, 6.625, 21.587], [6.252, 5.653, 16.741], [6.192, 2.748, 23.071], [9.761, 1.671, 19.44], [6.204, 7.998, 23.064], [9.698, 5.196, 23.122], [11.447, 5.512, 21.301], [7.911, 6.771, 17.324], [7.954, 9.295, 22.694], [11.444, 4.042, 22.693], [2.7, 10.439, 23.108], [11.595, 3.359, 14.879], [5.125, 5.227, 13.117], [6.905, 0.992, 12.803], [11.544, 1.57, 17.48], [2.472, 7.018, 16.158], [1.199, 7.752, 12.46], [4.596, 2.745, 15.856], [5.091, -0.465, 14.049], [4.258, 8.063, 15.653], [10.603, 8.12, 14.819], [9.726, 10.916, 17.509], [4.494, 9.525, 17.175], [10.826, 7.169, 17.222], [7.807, 9.606, 17.226], [3.092, 10.523, 13.969], [1.149, 9.412, 17.093], [8.198, 9.25, 14.563], [3.381, 4.38, 15.834]]}, "run_times": ["melt and quench of 2 cells with the learned potential PET-MAD, 64 runs (162 atoms): 1,989 to 7,762 s each on 4 vCPUs (AMD EPYC, Intel Xeon).", "r²SCAN relaxation, 128 runs (162 atoms): 109 to 644 s each on 16 vCPUs (AMD EPYC, Intel Xeon).", "HSE06 single point, 4 runs (162 atoms): 524 to 730 s each on 16 vCPUs (AMD EPYC)."]}